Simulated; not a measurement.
{"formula": "CaAgBi", "space_group": "P6_3/mmc", "property": "phonon-limited electrical resistivity", "method": {"name": "An attempt at harmonic phonons and their coupling to the electrons by linear response in r²SCAN, without spin–orbit coupling", "program": "dft", "known_error": "In our tests, several metals that have been made had an imaginary phonon in PBEsol, and of the 48 that didn't, three had one in r²SCAN."}, "notes": ["The second relaxation and the linear response have no dispersion forces.", "The remaining notes are on the crystal's structure and ground state.", "A real form can lie above another if it is made at high pressure or temperature. DFT can also misrank two forms, as r²SCAN puts rutile above anatase, and hcp Co above bcc."], "caution": "The crystal's structure or ground state is in some doubt; see the notes after the results.", "structure": {"cell": {"a": 4.82, "c": 7.96}, "sites": [["Ca", "2a", 0, 0, 0], ["Ag", "2c", "1/3", "2/3", 0.25], ["Bi", "2d", "1/3", "2/3", 0.75]], "relaxed_in": "r²SCAN+rVV10", "starting_structure": "a calculated one from the Materials Project"}, "values": {"resistivity_300K_microohm_cm": null}, "ground_state": {"method": "r²SCAN+rVV10", "program": "dft", "energy_above_hull_meV_per_atom": 44, "magnetic_order": "none"}, "notes_on_the_results": {"notes": ["No value is given. In r²SCAN it has an imaginary harmonic phonon, of 6.7i meV at Γ. The crystal may distort, or be held by its atoms' own motion, or the functional may be wrong. In that phonon, Ag has 78% of the atoms' mean square displacement and Bi 22%. That displacement is 100% along c. Of the mean square motion between Ag and its nearest neighbours (Bi), nearly all is across the bonds. For the linear response, the crystal was first relaxed again in r²SCAN, where its volume is 2.4% larger. Spin–orbit coupling is left out, which may matter with Bi.", "The remaining notes are on the crystal's structure and ground state.", "The crystal lies 44 meV per atom above another structure of this formula, one from the Materials Project in space group P6_3mc.", "The ground state's bands, in r²SCAN+rVV10, touch or overlap only slightly, and that functional can close a real gap.", "Spin–orbit coupling takes the ground state's density of states at the Fermi level from 0.04 to 0.08 per eV per atom."]}, "run_times": {"this_property": ["r²SCAN single point, 2 runs (6 atoms): 5 s (75 k-points) and 8 s (600 k-points) on 4 vCPUs (AMD EPYC).", "r²SCAN relaxation (6 atoms, 320 k-points, 5 steps): 16 s on 4 vCPUs (AMD EPYC).", "r²SCAN DFPT electron–phonon coupling with its ground state, Boltzmann resistivity and Eliashberg equations, stopped early after an imaginary phonon (6 atoms, 144 k-points, 18-point q-mesh): 98 s on 16 vCPUs (AMD EPYC).", "Together these used 28 vCPU-minutes."]}}